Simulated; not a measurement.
{"formula": "MgAg7Zn2Sb2", "space_group": "Cmmm", "property": "relaxed structure and formation energy", "method": {"name": "r²SCAN", "program": "dft", "known_error": "On alloys and other crystals with few anions or none in our tests, it missed measured formation enthalpies by 0.05 eV per atom and volumes by 1.5% on average. Its competing phases and elements may have used any of our builds. Put on one zero, their energies agreed within 0.13 meV per atom in nine of ten, but about one magnetic run in fifty ended in another state."}, "notes": ["A learned potential took the relaxation's first steps, and DFT finished it. No distortion of lower symmetry was looked for, except any that an order of spins or orbitals brings, so the crystal may be unstable against one.", "The values with spin–orbit coupling rest on a further run, with no atom moved. All the others leave it out.", "The hull is built from a list of measured and predicted phases of these elements, in the same method. Most of those were relaxed by a learned potential and then loosely by DFT, which in a few left the potential's cell as it was.", "In our tests the cohesive energies of 22 transition metals missed by 0.4 eV per atom on average, and a compound carries its elements' errors in proportion.", "The states at the Fermi level are averaged over about 0.1 eV.", "A label such as Ag1 counts that element's sites, in the structure's order.", "Our list of phases has no other structure of this formula, so none was compared."], "structure": {"cell": {"a": 5.818, "b": 5.889, "c": 13.189}, "sites": [["Mg", "2a", 0, 0, 0], ["Ag", "2b", 0.5, 0, 0], ["Ag", "4h", 0.264, 0, 0.5], ["Ag", "8m", 0.25, 0.25, 0.1566], ["Zn", "4l", 0, 0.5, 0.3182], ["Sb", "4k", 0, 0, 0.3191]], "relaxed_in": "r²SCAN", "before_relaxation": {"source": "a calculated one from the Alexandria database", "space_group": "Cmmm", "cell": {"a": 5.917, "b": 5.962, "c": 13.204}, "sites": [["Mg", "2a", 0, 0, 0], ["Ag", "2b", 0.5, 0, 0], ["Ag", "4h", 0.2642, 0, 0.5], ["Ag", "8m", 0.25, 0.25, 0.1567], ["Zn", "4l", 0, 0.5, 0.3159], ["Sb", "4k", 0, 0, 0.3187]]}}, "values": {"formation_energy_eV_per_atom": 0.02, "energy_above_hull_meV_per_atom": 120, "cohesive_energy_eV_per_atom": 2.47, "band_gap_eV": 0.0, "states_at_fermi_level_per_eV_per_atom": 0.28, "unenhanced_sommerfeld_coefficient_mJ_per_K2_per_mol_of_atoms": 0.66, "density_g_per_cm3": 8.48, "volume_Å3_per_atom": 18.83, "magnetic_order": "none", "formation_energy_with_spin_orbit_eV_per_atom": 0.02, "band_gap_with_spin_orbit_eV": 0.0, "states_at_fermi_level_with_spin_orbit_per_eV_per_atom": 0.28, "dimensions_of_bonding": 3, "is_polar": false, "nearest_neighbours_Å": {"Ag–Ag": 2.75, "Ag–Zn": 2.76, "Ag–Sb": 2.84, "Mg–Ag": 2.91}, "neighbours": {"Mg": "12 Ag (2 at 2.91, 8 at 2.92 and 2 at 2.94 Å) [cuboctahedron]", "Ag1": "4 Mg (2 at 2.91 and 2 at 2.94 Å) and 8 Ag at 2.92 Å [cuboctahedron]", "Ag2": "4 Ag (1 at 2.75, 2 at 2.95 and 1 at 3.07 Å), 2 Zn at 2.76 Å and 2 Sb at 2.84 Å", "Ag3": "6 Ag (2 at 2.91, 2 at 2.92 and 2 at 2.94 Å), 2 Mg at 2.92 Å, 2 Zn at 2.97 Å and 2 Sb at 2.98 Å [cuboctahedron]", "Zn": "6 Ag (2 at 2.76 and 4 at 2.97 Å) and 4 Sb (2 at 2.91 and 2 at 2.94 Å)", "Sb": "6 Ag (2 at 2.84 and 4 at 2.98 Å) and 4 Zn (2 at 2.91 and 2 at 2.94 Å)"}, "lowest_mixture_of_other_formulas": [{"formula": "Ag", "share_of_atoms": 0.361}, {"formula": "Ag2Zn", "space_group": "P-62m", "share_of_atoms": 0.333, "formation_energy_eV_per_atom": -0.038, "structure_is_from": "Alexandria"}, {"formula": "ZnSb2", "space_group": "P2_1/c", "share_of_atoms": 0.167, "formation_energy_eV_per_atom": -0.097, "structure_is_by_analogy": true}, {"formula": "Mg3Sb2", "space_group": "Ia-3", "share_of_atoms": 0.139, "formation_energy_eV_per_atom": -0.517, "structure_is_from": "the Materials Project"}], "energy_above_that_mixture_meV_per_atom": 120}, "notes_on_the_results": {"notes": ["The formation energy is relative to hcp Mg, fcc Ag, hcp Zn and rhombohedral Sb.", "The Mg₃Sb₂ in the mixture lies 21 meV per atom below its usual form, which is in space group P-3m1 (COD 1539534).", "No lower state came from starting with parallel or opposed spins."]}, "run_times": {"relaxation_and_ground_state": ["The learned potential PET-MAD, first guess at the structure, which DFT may not use (12 atoms): 12 s on 4 vCPUs (Intel Xeon).", "r²SCAN single point, 6 runs (12 atoms): from 21 s to 60 s (both of those: 144 k-points, spin-polarised, light settings) on 4 vCPUs (Intel Xeon), summing to 3.3 min.", "r²SCAN single point, 6 runs: from 8 s (12 atoms, 432 k-points) to 36 s (24 atoms, 72 k-points, spin-polarised, light settings) on 16 vCPUs, summing to 1.8 min.", "r²SCAN relaxation, 2 runs (12 atoms): 13 s (196 k-points, 6 steps) and 21 s (432 k-points, 5 steps) on 16 vCPUs.", "r²SCAN single point with band energies (12 atoms, 196 k-points, bands at 200 k-points): 11 s on 16 vCPUs (AMD EPYC).", "r²SCAN single point with density of states (12 atoms, 147 k-points, 1,176-point k-mesh for the density of states): 10 s on 16 vCPUs (AMD EPYC).", "r²SCAN+SOC single point with density of states (12 atoms, 147 k-points, 1,176-point k-mesh for the density of states): 44 s on 16 vCPUs (AMD EPYC).", "Together these used 70 vCPU-minutes."]}}